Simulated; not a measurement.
{"formula": "Zn2PN3", "space_group": "Cmc2_1", "property": "vacancy", "of": {"defect": "Zn vacancy", "charge": 0}, "method": {"name": "r²SCAN supercell, relaxed in a fixed cell", "program": "dft", "known_error": "In 25 pure metals the vacancy's energy was 0.3 eV from the measured one on average and up to 1.1 eV off, and five vacancies other than O's in compounds with a gap were 0.2 to 1.1 eV too low; no alloy or metallic compound was checked, and of magnetic compounds only two oxides, whose O vacancies were 0.3 and 0.9 eV too high."}, "notes": ["It is in a supercell of 96 atoms that repeats every 10.8 Å.", "In the compound the chemical potential of Zn is at most its element's, and wherever it is lower, the vacancy costs less by as much.", "Only the neutral defect was calculated, though in a crystal with a gap a charged one may cost less.", "The remaining notes are on the crystal's structure and ground state.", "The gap in r²SCAN is typically 20 to 30% too narrow, by our tests."], "caution": "Some of these results are doubtful; see the notes after them.", "values": {"formation_energy_with_its_atom_put_in_its_element_eV": 4.6, "the_same_with_no_atom_moved_eV": 5.12, "element_as": "hcp Zn (space group P6_3/mmc)", "change_of_net_moment_muB": 2.0}, "structure": {"cell": {"a": 9.329, "b": 5.448, "c": 4.931}, "sites": [["Zn", "8b", 0.165, 0.1593, 0], ["P", "4a", 0, 0.3401, 0.4871], ["N", "4a", 0, 0.3811, 0.8335], ["N", "8b", 0.1445, 0.1958, 0.4043]], "relaxed_in": "r²SCAN", "starting_structure": "a calculated one from the Materials Project"}, "ground_state": {"method": "r²SCAN", "program": "dft", "energy_above_hull_meV_per_atom": 0, "magnetic_order": "none"}, "notes_on_the_results": {"notes": ["Relaxing moves the nearest atoms: 4 N by 0.08 to 0.19 Å outwards.", "The crystal's gap in r²SCAN is 3.12 eV, and the vacancy leaves 2.0 empty states about 0.3 eV above the valence band.", "Many real oxides, nitrides and halides trap a hole on one or two anions beside a cation's vacancy, and a functional without exact exchange tends to spread it. So such a vacancy's empty levels may lie much deeper in the gap, and nothing here shows that it is a shallow acceptor.", "A learned potential (PET-OMat) gave DFT its first guess, and found no other low minimum by pushing the atoms around this vacancy. Four further starting structures for DFT had a new bond between two of the vacancy's anions. Those gave no clearly lower form. Also relaxed: the same site from a starting structure with bonded anions, 3.86 eV higher (its largest move is N's 1.67 Å and its shortest new contact is N–N at 1.25 Å)."]}, "run_times": {"this_property": ["The learned potential PET-OMat, relaxations of a supercell with a vacancy (95 atoms, 1 defect position): 90 s on 16 vCPUs (AMD EPYC).", "r²SCAN relaxation in a fixed cell, 10 runs (9 k-points): from 42 s (95 atoms, 5 steps) to 3.3 min (95 atoms, spin-polarised, 8 steps) on 16 vCPUs, summing to 20 min.", "r²SCAN single point, 20 runs (95 atoms, spin-polarised): from 50 s to 2.6 min (both of those: 9 k-points) on 16 vCPUs (AMD EPYC), summing to 28 min.", "r²SCAN single point, 2 runs (12 atoms): 8 s (72 k-points) and 10 s (128 k-points) on 4 vCPUs (AMD EPYC).", "Together these used 13 vCPU-hours.", "Its runs, timed or not, include those on the perfect crystal, but not any shared ones behind its element's energy."]}}